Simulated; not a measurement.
{"formula": "Tl2Ca2US6", "space_group": "C2/m", "property": "band gap", "method": {"name": "HSE06, without phonons or spin–orbit coupling, but for the values that name the coupling", "program": "dft", "known_error": "In our three tests on gaps that end in an empty f level, HSE06 without spin–orbit coupling lay 0 to 1.1 eV above the measured optical gap."}, "notes": ["HSE06's band edges were sought on its k-mesh, at points where the ground state's bands lie at or near their edges, and where its own levels pointed to a narrower gap. So a place that symmetry doesn't fix is usually taken from those bands, and is only rough.", "The change that spin–orbit coupling makes to the gap is from HSE06 made self-consistent with it.", "Coordinates of k are in the reciprocal axes of the conventional cell."], "structure": {"cell": {"a": 6.944, "b": 11.933, "c": 7.691, "beta": 108.1}, "sites": [["Tl", "4g", 0, 0.1724, 0], ["Ca", "4h", 0, 0.334, 0.5], ["U", "2c", 0, 0, 0.5], ["S", "4i", 0.2321, 0, 0.2963], ["S", "8j", 0.2201, 0.1525, 0.6988]], "relaxed_in": "r²SCAN+rVV10", "starting_structure": "a calculated one from the Alexandria database"}, "values": {"band_gap_eV": 2.2, "gap_type": "indirect", "valence_top_at": "near k = (0, 0.67, 0.5)", "conduction_bottom_at": "zone-boundary point k = (0, 1, 0.5)", "least_direct_gap_eV": 2.27, "least_direct_gap_at": "near k = (0, 0.67, 0.5)", "band_gap_with_spin_orbit_eV": 2.01, "gap_type_with_spin_orbit": "indirect, but nearly direct", "least_direct_gap_with_spin_orbit_eV": 2.03}, "ground_state": {"method": "r²SCAN+rVV10", "program": "dft", "energy_above_hull_meV_per_atom": 60, "band_gap_eV": 1.15, "band_gap_with_spin_orbit_eV": 0.99, "magnetic_order": "none"}, "notes_on_the_results": {"notes": ["At their nearest, the two edges' k-points lie 0.18 Å⁻¹ apart."]}, "run_times": {"this_property": ["HSE06 single point with band energies, 2 runs (11 atoms): 35 s (18 k-points, bands at 2 k-points) and 5.1 min (63 k-points, bands at 8 k-points) on 16 vCPUs (AMD EPYC).", "HSE06+SOC single point with band energies (11 atoms, 18 k-points, bands at 2 k-points): 6.2 min on 16 vCPUs (AMD EPYC).", "Together these used 3.2 vCPU-hours."]}}